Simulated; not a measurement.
{"series": "Ions by the loss of X from CFBrX, in the gas", "what_changes": "the ligand X", "about": "These values are gathered from the members' own records, and the series may have further members that aren't given here. A pair of members is compared in the methods that have both. The methods disagree on it if two put it in opposite orders, each by more than any stated margin, and it's otherwise too close to tell if one is within that margin. Signs are counted likewise. A percentage is null where the mean size is within the margin. Agreement between methods doesn't show that they're right.", "quantities": [{"quantity": "the threshold at 0 K of dissociative attachment, with the electron on what is lost, in eV", "methods_and_checks": ["A threshold is the least energy that an electron has to bring for the parts at rest, with no barrier or resonance calculated, and a negative one means that the step gives out energy. Single points in PySCF, in a triple-zeta basis with diffuse functions (quadruple zeta for CCSD(T)), on ωB97X-D3(BJ) structures, with a shared spin–orbit shift and, unless the value is vertical, zero-point energy. A member may never have been made. Each ion has the lowest form that any start reached. Other isomers weren't searched for, and may lie lower. Thresholds of attachment aren't checked against measurements."], "members": [{"member": "e⁻ + CHFBr → CFBr + H⁻ (X = H)", "ωB97M-V": 2.43, "PBE0-D3(BJ)": 2.8, "r²SCAN-D4": 2.71, "B2GP-PLYP-D3(BJ)": 2.79, "CCSD(T)": 2.48}, {"member": "e⁻ + CFClBr → CFBr + Cl⁻ (X = Cl)", "ωB97M-V": -1.04, "PBE0-D3(BJ)": -0.68, "r²SCAN-D4": -0.74, "B2GP-PLYP-D3(BJ)": -0.9, "CCSD(T)": -1.04}, {"member": "e⁻ + CFBrI → CFBr + I⁻ (X = I)", "ωB97M-V": -1.76, "PBE0-D3(BJ)": -1.41, "r²SCAN-D4": -1.46, "B2GP-PLYP-D3(BJ)": -1.54, "CCSD(T)": -1.73}], "agreement": {"margin": 0.05, "all methods": {"on_each_member's_sign": {"agree": 3, "disagree": 0}, "on_each_pair's_order": {"agree": 3, "disagree": 0}}, "PBE0-D3(BJ) against ωB97M-V": {"on_each_member's_sign": {"agree": 3, "disagree": 0}, "on_each_pair's_order": {"agree": 3, "disagree": 0}, "mean_difference": 0.36, "mean_absolute_difference_as_percent_of_the_mean_size": 20.7, "mean_absolute_difference_in_changes_between_members_as_percent_of_their_mean_size": 0.5}, "r²SCAN-D4 against ωB97M-V": {"on_each_member's_sign": {"agree": 3, "disagree": 0}, "on_each_pair's_order": {"agree": 3, "disagree": 0}, "mean_difference": 0.293, "mean_absolute_difference_as_percent_of_the_mean_size": 16.8, "mean_absolute_difference_in_changes_between_members_as_percent_of_their_mean_size": 0.5}, "B2GP-PLYP-D3(BJ) against ωB97M-V": {"on_each_member's_sign": {"agree": 3, "disagree": 0}, "on_each_pair's_order": {"agree": 3, "disagree": 0}, "mean_difference": 0.24, "mean_absolute_difference_as_percent_of_the_mean_size": 13.8, "mean_absolute_difference_in_changes_between_members_as_percent_of_their_mean_size": 5.3}, "CCSD(T) against ωB97M-V": {"on_each_member's_sign": {"agree": 3, "disagree": 0}, "on_each_pair's_order": {"agree": 3, "disagree": 0}, "mean_difference": 0.0267, "mean_absolute_difference_as_percent_of_the_mean_size": 1.5, "mean_absolute_difference_in_changes_between_members_as_percent_of_their_mean_size": 1.2}}}, {"quantity": "the threshold at 0 K of dissociative ionisation, in eV", "methods_and_checks": ["A threshold is the least energy that an electron has to bring for the parts at rest, with no barrier or resonance calculated, and a negative one means that the step gives out energy. Single points in PySCF, in a triple-zeta basis with diffuse functions (quadruple zeta for CCSD(T)), on ωB97X-D3(BJ) structures, with a shared spin–orbit shift and, unless the value is vertical, zero-point energy. A member may never have been made. Each ion has the lowest form that any start reached. Other isomers weren't searched for, and may lie lower. The check that follows covers only the members that are marked as within it. On 16 measured thresholds of dissociative ionisation (of halomethanes, three hydrides and three carbonyls), ωB97M-V is off by a mean of 0.25 eV (2.1%), which passes the limit of 3% that was set beforehand, as do its trends."], "members": [{"member": "e⁻ + CHFBr → CFBr⁺ + H + 2 e⁻ (X = H)", "ωB97M-V": 13.04, "PBE0-D3(BJ)": 13.03, "r²SCAN-D4": 12.98, "B2GP-PLYP-D3(BJ)": 13.0, "CCSD(T)": 13.07}, {"member": "e⁻ + CFClBr → CFBr⁺ + Cl + 2 e⁻ (X = Cl)", "ωB97M-V": 12.4, "PBE0-D3(BJ)": 12.48, "r²SCAN-D4": 12.42, "B2GP-PLYP-D3(BJ)": 12.31, "CCSD(T)": 12.36}, {"member": "e⁻ + CFBrI → CFBr⁺ + I + 2 e⁻ (X = I)", "ωB97M-V": 11.01, "PBE0-D3(BJ)": 11.2, "r²SCAN-D4": 11.14, "B2GP-PLYP-D3(BJ)": 11.08, "CCSD(T)": 11.08}], "agreement": {"margin": 0.05, "all methods": {"on_each_member's_sign": {"agree": 3, "disagree": 0}, "on_each_pair's_order": {"agree": 3, "disagree": 0}}, "PBE0-D3(BJ) against ωB97M-V": {"on_each_member's_sign": {"agree": 3, "disagree": 0}, "on_each_pair's_order": {"agree": 3, "disagree": 0}, "mean_difference": 0.0867, "mean_absolute_difference_as_percent_of_the_mean_size": 0.8, "mean_absolute_difference_in_changes_between_members_as_percent_of_their_mean_size": 9.9}, "r²SCAN-D4 against ωB97M-V": {"on_each_member's_sign": {"agree": 3, "disagree": 0}, "on_each_pair's_order": {"agree": 3, "disagree": 0}, "mean_difference": 0.03, "mean_absolute_difference_as_percent_of_the_mean_size": 0.6, "mean_absolute_difference_in_changes_between_members_as_percent_of_their_mean_size": 9.4}, "B2GP-PLYP-D3(BJ) against ωB97M-V": {"on_each_member's_sign": {"agree": 3, "disagree": 0}, "on_each_pair's_order": {"agree": 3, "disagree": 0}, "mean_difference": -0.02, "mean_absolute_difference_as_percent_of_the_mean_size": 0.5, "mean_absolute_difference_in_changes_between_members_as_percent_of_their_mean_size": 7.9}, "CCSD(T) against ωB97M-V": {"on_each_member's_sign": {"agree": 3, "disagree": 0}, "on_each_pair's_order": {"agree": 3, "disagree": 0}, "mean_difference": 0.02, "mean_absolute_difference_as_percent_of_the_mean_size": 0.4, "mean_absolute_difference_in_changes_between_members_as_percent_of_their_mean_size": 5.4}}}, {"quantity": "the threshold at 0 K of dissociative attachment, with the electron on what remains, in eV", "methods_and_checks": ["A threshold is the least energy that an electron has to bring for the parts at rest, with no barrier or resonance calculated, and a negative one means that the step gives out energy. Single points in PySCF, in a triple-zeta basis with diffuse functions (quadruple zeta for CCSD(T)), on ωB97X-D3(BJ) structures, with a shared spin–orbit shift and, unless the value is vertical, zero-point energy. A member may never have been made. Each ion has the lowest form that any start reached. Other isomers weren't searched for, and may lie lower. Thresholds of attachment aren't checked against measurements."], "members": [{"member": "e⁻ + CHFBr → CFBr⁻ + H (X = H)", "ωB97M-V": 1.94, "PBE0-D3(BJ)": 1.98, "r²SCAN-D4": 1.9, "B2GP-PLYP-D3(BJ)": 1.94, "CCSD(T)": 1.93}, {"member": "e⁻ + CFClBr → CFBr⁻ + Cl (X = Cl)", "ωB97M-V": 1.29, "PBE0-D3(BJ)": 1.44, "r²SCAN-D4": 1.34, "B2GP-PLYP-D3(BJ)": 1.26, "CCSD(T)": 1.22}, {"member": "e⁻ + CFBrI → CFBr⁻ + I (X = I)", "ωB97M-V": -0.09, "PBE0-D3(BJ)": 0.16, "r²SCAN-D4": 0.05, "B2GP-PLYP-D3(BJ)": 0.02, "CCSD(T)": -0.05}], "agreement": {"margin": 0.05, "all methods": {"on_each_member's_sign": {"agree": 2, "disagree": 1}, "on_each_pair's_order": {"agree": 3, "disagree": 0}}, "PBE0-D3(BJ) against ωB97M-V": {"on_each_member's_sign": {"agree": 2, "disagree": 1}, "on_each_pair's_order": {"agree": 3, "disagree": 0}, "mean_difference": 0.147, "mean_absolute_difference_as_percent_of_the_mean_size": 13.3, "mean_absolute_difference_in_changes_between_members_as_percent_of_their_mean_size": 10.3}, "r²SCAN-D4 against ωB97M-V": {"on_each_member's_sign": {"agree": 2, "disagree": 0, "too_close_to_tell": 1}, "on_each_pair's_order": {"agree": 3, "disagree": 0}, "mean_difference": 0.05, "mean_absolute_difference_as_percent_of_the_mean_size": 6.9, "mean_absolute_difference_in_changes_between_members_as_percent_of_their_mean_size": 8.9}, "B2GP-PLYP-D3(BJ) against ωB97M-V": {"on_each_member's_sign": {"agree": 2, "disagree": 0, "too_close_to_tell": 1}, "on_each_pair's_order": {"agree": 3, "disagree": 0}, "mean_difference": 0.0267, "mean_absolute_difference_as_percent_of_the_mean_size": 4.2, "mean_absolute_difference_in_changes_between_members_as_percent_of_their_mean_size": 6.9}, "CCSD(T) against ωB97M-V": {"on_each_member's_sign": {"agree": 2, "disagree": 0, "too_close_to_tell": 1}, "on_each_pair's_order": {"agree": 3, "disagree": 0}, "mean_difference": -0.0133, "mean_absolute_difference_as_percent_of_the_mean_size": 3.6, "mean_absolute_difference_in_changes_between_members_as_percent_of_their_mean_size": 5.4}}}]}